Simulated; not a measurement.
{"formula": "Ti2Rh2SbAs", "space_group": "Pm", "property": "point defect", "of": {"defect": "P on As's site", "site": ["As", "1a", 0.2455, 0, 0.2447]}, "method": {"name": "r²SCAN supercell at one k-point, searched from several starting structures in PBEsol, corrected for its size, and set against HSE06's band edges", "program": "VASP 6.6.1, with our DFT code for the band edges and the permittivity, and pydefect 0.10.1 for the correction"}, "notes": ["An electron that might trap itself beside it wasn't sought. Only the nearest neighbours are listed, so longer bonds may be left out."], "caution": "The crystal's structure or ground state is in some doubt; see the notes after the results.", "values": {"host_band_gap_eV": 1.5, "stable_charges": [0], "transition_levels": [], "formation_energy_with_fermi_level_at_valence_band_top_eV": {"0": 0.58}, "formation_energy_with_fermi_level_in_mid_gap_eV": 0.58, "growth_for_these_energies": {"favours_the_defect": "most", "chemical_potentials_from_elements_at_0_K_eV": {"P": -1.98, "As": -1.27}, "in_equilibrium_with": ["the phases into which the crystal would decompose, in its place", "solid TiRhAs from OQMD", "solid TiRhP (structure by analogy)"]}}, "structure": {"cell": {"a": 10.365, "b": 4.228, "c": 10.377, "beta": 109.5}, "sites": [["Ti", "1a", 0, 0, 0], ["Ti", "1a", 0.242, 0, 0.7521], ["Ti", "1a", 0.4932, 0, 0.4865], ["Ti", "1a", 0.7484, 0, 0.2462], ["Ti", "1b", 0.1203, 0.5, 0.363], ["Ti", "1b", 0.3678, 0.5, 0.1224], ["Ti", "1b", 0.6268, 0.5, 0.8768], ["Ti", "1b", 0.8684, 0.5, 0.6208], ["Rh", "1a", 0.2417, 0, 0.9986], ["Rh", "1a", 0.4967, 0, 0.7472], ["Rh", "1a", 0.7386, 0, 0.4892], ["Rh", "1a", 0.9984, 0, 0.2416], ["Rh", "1b", 0.1186, 0.5, 0.6287], ["Rh", "1b", 0.3684, 0.5, 0.3623], ["Rh", "1b", 0.6286, 0.5, 0.1279], ["Rh", "1b", 0.8779, 0.5, 0.8781], ["Sb", "1a", 0.4963, 0, 0.9988], ["Sb", "1a", 0.7474, 0, 0.7461], ["Sb", "1a", 0.9955, 0, 0.4949], ["Sb", "1b", 0.3691, 0.5, 0.6189], ["As", "1a", 0.2455, 0, 0.2447], ["As", "1b", 0.1212, 0.5, 0.8745], ["As", "1b", 0.6196, 0.5, 0.3692], ["As", "1b", 0.8733, 0.5, 0.1222]], "relaxed_in": "r²SCAN", "starting_structure": "a calculated one from the Open Quantum Materials Database"}, "ground_state": {"method": "r²SCAN", "program": "our DFT code", "energy_above_hull_meV_per_atom": 18, "magnetic_order": "none"}, "notes_on_the_results": {"notes": ["Charges from +2 to −2 were calculated, in a supercell of 72 atoms whose images lie 10.4 Å apart. There, at one mean-value k-point, away from Γ, VASP relaxed 17 defect structures with PBEsol, and then, with r²SCAN, the best at each charge that the defect held. A relaxation stops, often at its first step in the second functional, once it is predicted to gain under 4 meV more in the first or 8 meV in the second, and that gain is counted. One that runs out of steps may have up to 50 meV left. The size correction (after Kumagai and Oba) uses a static permittivity of 25 to 26 by axis. Of three sites it is on the one that is lowest at a charge of 0, by 0.03 and 0.04 eV in PBEsol. Its other charges were started only there, and on another site its levels may differ. Of the four sites that As has, only three were calculated.", "Aligned by the mean electrostatic potential, HSE06's valence-band top lies 0.22 eV below r²SCAN's, and its conduction-band bottom 0.33 eV above r²SCAN's, whose gap is 0.95 eV with the supercell's settings. These values leave out spin–orbit coupling, which narrows the ground state's gap by 0.04 eV. Unless it is said below, a deep level stays put while those edges move, so its depth changes by that edge's shift.", "The defect is neutral at every Fermi level, with no level in the gap.", "At a charge of 0, it has 4 Rh at 2.49 Å and 6 Ti at 2.91 to 2.94 Å, where As had 4 Rh at 2.55 Å and 6 Ti at 2.93 to 2.96 Å.", "These energies put the crystal 18 meV per atom above its competing phases of other formulas, which is within the functional's error, so it is taken as level with them, which narrows the chemical potentials' range or fixes them.", "The remaining notes are on the crystal's structure and ground state.", "Without spin–orbit coupling, a narrow gap in r²SCAN of a compound of Sb, Te, Hg or Tl can be too wide as well as too narrow."], "on_the_method": {"known_error": "This sort of defect wasn't checked systematically, but donors' levels deeper than 0.1 eV were 0.4 eV from measured ones on average, and anion vacancies' 0.6 eV; formation energies were 0.5 eV off for Schottky and Frenkel pairs, nearly all in halides, and a like calculation of neutral oxygen vacancies was 0.8 eV off."}}, "run_times": {"this_property": ["Our DFT code, r²SCAN single point (24 atoms, 24 k-points): 48 s on 4 vCPUs (Intel Xeon).", "Our DFT code, HSE06 single point with band energies (24 atoms, 48 k-points, bands at 3 k-points): 10 min on 32 vCPUs (Intel Xeon).", "Our DFT code, r²SCAN single point with band energies (24 atoms, 48 k-points, bands at 4 k-points): 10 s on 16 vCPUs (AMD EPYC).", "Our DFT code, r²SCAN DFPT Γ-point phonons, permittivity and Born charges with their ground state (24 atoms, 60 k-points, further k-points of its own for the field's response): 14 min on 16 vCPUs (Intel Xeon).", "pydefect, finite-size charge corrections, 12 runs: 2 to 3 s each on 4 vCPUs (Intel Xeon), summing to 27 s.", "Its runs, timed or not, include those on the perfect crystal, and any on an element, but not those behind its hull of competing phases."]}}